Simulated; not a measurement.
{"material": "amorphous Sc₀.₇Al₀.₃O₁.₅ on Si", "family": "amorphous insulators on silicon, germanium and other cubic channels", "design": {"channel": "Si", "host": "Sc", "guest": "Al", "share": 0.3, "nitrogen": 0}, "what": "one periodic stack of amorphous Sc₀.₇Al₀.₃O₁.₅ and Si(001), with two interfaces", "formula": "Al15Sc35O91Si88", "method": "A stack is periodic, with two abrupt interfaces on Si(001), and has no native oxide, interlayer, hydrogen or fixed charge. The insulator has just enough extra anions to take the electrons of the faces' cut bonds. The insulator was melted and quenched between the faces by the learned potential PET-MAD, with every mass set to 25 u, under restraints that keep the channel whole, its back bonds free of anions, the anions apart and the film unpolarised. Then r²SCAN relaxed it for up to about eight steps at one k-point, with the channel's inner planes held, and lined up the two sides by the potentials at their atoms. The insulator's edges are medians over 6 cells of the glass alone, which PET-MAD quenched and r²SCAN relaxed. They are from PBE0 with 1/ε∞ of exact exchange, in one snapshot of PET-MAD's zero-point and 300 K vibrations. The channel's edges are HSE06's at r²SCAN's lattice, with the valence edge raised as spin–orbit coupling raises r²SCAN's. The code is our DFT code, but for the channel's lattice and spin–orbit shift and the glass's ε∞, which are VASP's.", "check_against_measurements": {"summary": "This method failed its check, against internal photoemission from one group on 12 channels and photoemission from seven groups on silicon. Between channels, a change in the insulator's conduction edge over the channel's valence edge was 0.68 eV off (root mean square), where 0.5 was allowed and predicting no change gives 0.70. A change of insulator was 0.69 eV off for electrons, against 0.64, and 0.87 for holes, against 0.92. Without silica, both were about twice as far off as predicting no change. Against internal photoemission, the conduction edges of insulators other than silica lay 0.5 eV too low on silicon, on average, and 0.5 eV too high on germanium. Barriers for holes were 0.7 eV too high on average, and Al₂O₃'s and HfO₂'s on silicon 0.9 to 2.3 eV too high. Nine of the alloy channels weren't compared, SiGe among them. The channel's gap, which the barrier for electrons subtracts, is unchecked, as are the density, the permittivity and the bonds.", "properties": {}}, "caveats": ["The potential feels no long-range field, and it sets where the ions near the interface end up, and so the interface's dipole. Melting eight pairs again in r²SCAN moved their mean barriers by up to 0.7 eV, and the standard errors leave that out.", "A stack has a gap if r²SCAN gives it over 0.3 eV at its one k-point. The others are averaged in, and the mean is unsound if they are the majority.", "By our own rule, a cell is partly crystallised if its cations' strongest Bragg peak is over half a perfect crystal's. Glassy ones have 0.15 to 0.4 of it, and some lie between.", "The hybrid's gaps of these glasses can miss those of real films by about 2 eV either way. Silica's is 9.9 eV against a measured 8.9 (Afanas'ev and Stesmans, 2000)."], "against_photoemission": "This very pair wasn't compared. In the check's Sc₂O₃ on Si, the insulator's conduction edge over the channel's valence edge is 0.33 eV below one group's measured value, and the barrier for holes is 0.51 eV above what follows from that group's gap of the insulator. This design may miss by another amount.", "this_stack": {"electron_barrier_ev": 1.916, "hole_barrier_ev": 3.264, "r2scan_gap_at_one_k_point_ev": 1.299}, "mean_of_all_stacks": {"electron_barrier_ev": 1.591, "hole_barrier_ev": 3.589, "percent_with_a_gap": 90.0}, "partly_crystallised": false, "strongest_bragg_peak_of_the_cations": 0.231, "mean_atom_of_the_channel_faces": {"bonds_to_insulator_anions": 2.0, "bonds_to_insulator_cations": 0.062, "bonds_along_the_face": 0.0, "share_with_under_four_bonds": 0.0}, "largest_force_left_ev_angstrom": 0.09, "quench_ps": 14.1, "structure_from_learned_potential": {"lattice_angstrom": [[10.88, 0.0, 0.0], [0.0, 10.88, 0.0], [0.0, 0.0, 31.114]], "sites_fractional": [["Si", 0.971, 0.976, 0.4386], ["Si", 0.2646, 0.2612, 0.4387], ["Si", 0.9827, 0.4795, 0.438], ["Si", 0.2787, 0.7749, 0.439], ["Si", 0.4962, 0.9743, 0.4346], ["Si", 0.7673, 0.2728, 0.4386], ["Si", 0.4747, 0.4825, 0.4417], ["Si", 0.7618, 0.768, 0.4338], ["Si", 0.1244, 0.3708, 0.3946], ["Si", 0.3784, 0.1215, 0.3958], ["Si", 0.1251, 0.8754, 0.3967], ["Si", 0.3737, 0.624, 0.3956], ["Si", 0.6224, 0.3799, 0.3966], ["Si", 0.8703, 0.1242, 0.3954], ["Si", 0.6275, 0.8721, 0.3882], ["Si", 0.8782, 0.6248, 0.3943], ["Si", 0.999, 0.2468, 0.3507], ["Si", 0.2487, 0.0014, 0.3513], ["Si", 0.0037, 0.7497, 0.3508], ["Si", 0.2476, 0.5, 0.3509], ["Si", 0.5012, 0.2499, 0.3515], ["Si", 0.7502, 0.0035, 0.3485], ["Si", 0.498, 0.7442, 0.3491], ["Si", 0.7488, 0.5017, 0.3509], ["Si", 0.125, 0.125, 0.306], ["Si", 0.375, 0.375, 0.306], ["Si", 0.125, 0.625, 0.306], ["Si", 0.375, 0.875, 0.306], ["Si", 0.625, 0.125, 0.306], ["Si", 0.875, 0.375, 0.306], ["Si", 0.625, 0.625, 0.306], ["Si", 0.875, 0.875, 0.306], ["Si", 0.0, 0.0, 0.2623], ["Si", 0.25, 0.25, 0.2623], ["Si", 0.0, 0.5, 0.2623], ["Si", 0.25, 0.75, 0.2623], ["Si", 0.5, 0.0, 0.2623], ["Si", 0.75, 0.25, 0.2623], ["Si", 0.5, 0.5, 0.2623], ["Si", 0.75, 0.75, 0.2623], ["Si", 0.125, 0.375, 0.2185], ["Si", 0.375, 0.125, 0.2185], ["Si", 0.125, 0.875, 0.2185], ["Si", 0.375, 0.625, 0.2185], ["Si", 0.625, 0.375, 0.2185], ["Si", 0.875, 0.125, 0.2185], ["Si", 0.625, 0.875, 0.2185], ["Si", 0.875, 0.625, 0.2185], ["Si", 0.0, 0.25, 0.1748], ["Si", 0.25, 0.0, 0.1748], ["Si", 0.0, 0.75, 0.1748], ["Si", 0.25, 0.5, 0.1748], ["Si", 0.5, 0.25, 0.1748], ["Si", 0.75, 0.0, 0.1748], ["Si", 0.5, 0.75, 0.1748], ["Si", 0.75, 0.5, 0.1748], ["Si", 0.125, 0.125, 0.1311], ["Si", 0.375, 0.375, 0.1311], ["Si", 0.125, 0.625, 0.1311], ["Si", 0.375, 0.875, 0.1311], ["Si", 0.625, 0.125, 0.1311], ["Si", 0.875, 0.375, 0.1311], ["Si", 0.625, 0.625, 0.1311], ["Si", 0.875, 0.875, 0.1311], ["Si", 0.003, 0.0006, 0.0852], ["Si", 0.2531, 0.2457, 0.086], ["Si", 0.9998, 0.5016, 0.0871], ["Si", 0.254, 0.7483, 0.0882], ["Si", 0.5013, 0.9973, 0.0881], ["Si", 0.7513, 0.2497, 0.084], ["Si", 0.5071, 0.493, 0.0853], ["Si", 0.7544, 0.7463, 0.0862], ["Si", 0.1262, 0.3745, 0.0445], ["Si", 0.3799, 0.1176, 0.042], ["Si", 0.1355, 0.8743, 0.0432], ["Si", 0.3834, 0.6254, 0.045], ["Si", 0.6244, 0.3701, 0.0355], ["Si", 0.884, 0.1271, 0.0392], ["Si", 0.632, 0.8771, 0.0448], ["Si", 0.8775, 0.6234, 0.0398], ["Si", 0.9913, 0.2772, 0.9955], ["Si", 0.2818, 0.9701, 0.997], ["Si", 0.0282, 0.7362, 0.0001], ["Si", 0.2411, 0.515, 0.0043], ["Si", 0.5176, 0.2097, 0.9929], ["Si", 0.7377, 0.0146, 0.999], ["Si", 0.4945, 0.7655, 0.0019], ["Si", 0.7755, 0.479, 0.9928], ["O", 0.2412, 0.9969, 0.8628], ["Al", 0.1143, 0.5612, 0.6517], ["O", 0.5345, 0.4777, 0.7386], ["Sc", 0.867, 0.3905, 0.5269], ["O", 0.2303, 0.75, 0.5691], ["O", 0.7551, 0.803, 0.5513], ["Al", 0.5222, 0.3612, 0.7783], ["Sc", 0.6143, 0.9028, 0.5784], ["O", 0.8113, 0.068, 0.7366], ["O", 0.7348, 0.5366, 0.9472], ["O", 0.8738, 0.2553, 0.7876], ["O", 0.2709, 0.6005, 0.65], ["O", 0.672, 0.9653, 0.6378], ["O", 0.4981, 0.5203, 0.4914], ["O", 0.485, 0.9575, 0.8904], ["O", 0.0977, 0.5172, 0.8948], ["Sc", 0.3696, 0.3546, 0.523], ["O", 0.266, 0.4286, 0.7305], ["Al", 0.7253, 0.7424, 0.7666], ["Sc", 0.4905, 0.0545, 0.6604], ["O", 0.9907, 0.7446, 0.5479], ["Al", 0.4938, 0.8024, 0.709], ["Sc", 0.1196, 0.5935, 0.5359], ["O", 0.5834, 0.0182, 0.4732], ["Sc", 0.5161, 0.6415, 0.8027], ["O", 0.8685, 0.7997, 0.7521], ["O", 0.7264, 0.7904, 0.8834], ["O", 0.8818, 0.3756, 0.9833], ["O", 0.2785, 0.2195, 0.5749], ["O", 0.556, 0.0663, 0.8089], ["O", 0.8972, 0.2098, 0.6491], ["O", 0.6589, 0.3375, 0.8069], ["O", 0.7714, 0.3481, 0.7192], ["O", 0.2424, 0.007, 0.9478], ["O", 0.1561, 0.3996, 0.819], ["Al", 0.3784, 0.0975, 0.5598], ["O", 0.0012, 0.2508, 0.5491], ["Al", 0.3201, 0.8298, 0.5289], ["Sc", 0.393, 0.5297, 0.6989], ["Sc", 0.8753, 0.8621, 0.9114], ["O", 0.0146, 0.7704, 0.8684], ["Sc", 0.713, 0.1596, 0.7895], ["O", 0.9628, 0.4967, 0.5719], ["Sc", 0.1192, 0.5054, 0.7554], ["O", 0.4668, 0.4055, 0.5743], ["Sc", 0.7434, 0.9299, 0.6963], ["O", 0.4797, 0.1864, 0.5268], ["O", 0.4151, 0.415, 0.8142], ["Sc", 0.911, 0.2243, 0.7162], ["Sc", 0.7838, 0.4343, 0.7761], ["O", 0.6362, 0.1191, 0.9861], ["O", 0.6063, 0.2005, 0.6481], ["O", 0.3894, 0.8752, 0.4508], ["O", 0.5299, 0.2297, 0.7445], ["O", 0.0064, 0.2395, 0.8555], ["Sc", 0.6372, 0.4422, 0.5898], ["O", 0.6965, 0.5981, 0.7903], ["O", 0.6593, 0.4797, 0.6525], ["Al", 0.9461, 0.0865, 0.8472], ["Al", 0.6483, 0.6423, 0.6519], ["O", 0.8657, 0.869, 0.4556], ["Al", 0.0093, 0.3293, 0.8058], ["O", 0.3971, 0.7166, 0.7484], ["O", 0.7036, 0.0543, 0.554], ["O", 0.804, 0.6935, 0.648], ["Al", 0.2077, 0.0383, 0.81], ["O", 0.9825, 0.0028, 0.8937], ["O", 0.1729, 0.6651, 0.7914], ["Sc", 0.7506, 0.1494, 0.614], ["Sc", 0.4208, 0.7971, 0.909], ["O", 0.6563, 0.7551, 0.7139], ["Sc", 0.0566, 0.6179, 0.8409], ["Al", 0.2934, 0.3191, 0.8253], ["Sc", 0.3329, 0.7634, 0.6284], ["O", 0.0455, 0.0309, 0.8039], ["O", 0.0262, 0.9696, 0.5689], ["O", 0.4183, 0.3843, 0.6627], ["Al", 0.0905, 0.8256, 0.5911], ["O", 0.0385, 0.6916, 0.6265], ["O", 0.0861, 0.1011, 0.7149], ["Sc", 0.8471, 0.6536, 0.5831], ["O", 0.7889, 0.0466, 0.8368], ["Al", 0.1881, 0.6006, 0.9301], ["Sc", 0.6002, 0.343, 0.6903], ["Sc", 0.1322, 0.8946, 0.9005], ["Sc", 0.9787, 0.3257, 0.6066], ["Sc", 0.3604, 0.1014, 0.9052], ["O", 0.6072, 0.8104, 0.7987], ["O", 0.7235, 0.2372, 0.4871], ["O", 0.0058, 0.7979, 0.9535], ["O", 0.0548, 0.3253, 0.7463], ["Sc", 0.2167, 0.2439, 0.7265], ["O", 0.5524, 0.9673, 0.7176], ["O", 0.7772, 0.3125, 0.5806], ["O", 0.4458, 0.2102, 0.9479], ["O", 0.028, 0.5224, 0.4849], ["O", 0.2413, 0.7356, 0.4879], ["O", 0.0099, 0.0249, 0.486], ["Sc", 0.1185, 0.3252, 0.8978], ["O", 0.2427, 0.4683, 0.5502], ["O", 0.2821, 0.4872, 0.9547], ["Al", 0.6234, 0.129, 0.5114], ["O", 0.3354, 0.1165, 0.6973], ["O", 0.2799, 0.253, 0.8769], ["Sc", 0.3079, 0.3864, 0.611], ["O", 0.9219, 0.9157, 0.6812], ["O", 0.186, 0.8902, 0.6318], ["O", 0.2199, 0.2235, 0.4862], ["O", 0.2783, 0.1824, 0.7891], ["O", 0.2475, 0.7383, 0.9104], ["O", 0.7825, 0.9419, 0.9576], ["O", 0.3758, 0.8803, 0.6777], ["O", 0.4766, 0.7979, 0.5435], ["O", 0.4923, 0.6854, 0.6649], ["Sc", 0.4444, 0.0679, 0.7592], ["O", 0.3883, 0.8637, 0.9833], ["Sc", 0.9019, 0.8994, 0.5289], ["Sc", 0.9789, 0.9578, 0.7452], ["O", 0.1247, 0.4039, 0.6365], ["O", 0.1318, 0.6238, 0.9858], ["Sc", 0.95, 0.7381, 0.6857], ["O", 0.0437, 0.5779, 0.7024], ["O", 0.2949, 0.938, 0.7767], ["O", 0.9527, 0.4936, 0.8015], ["O", 0.4567, 0.0087, 0.5984], ["O", 0.1288, 0.8372, 0.7254], ["O", 0.2822, 0.9897, 0.5326], ["Sc", 0.6056, 0.657, 0.5248], ["Al", 0.2463, 0.7851, 0.762], ["O", 0.6303, 0.6406, 0.5933], ["O", 0.7419, 0.5233, 0.5375], ["O", 0.371, 0.3692, 0.4514], ["Sc", 0.2064, 0.972, 0.6868], ["O", 0.0676, 0.2519, 0.9522], ["O", 0.5382, 0.7168, 0.9538], ["Sc", 0.648, 0.6461, 0.9072], ["Sc", 0.119, 0.1167, 0.5332], ["Sc", 0.6298, 0.936, 0.8467], ["O", 0.6786, 0.7064, 0.4697], ["O", 0.4985, 0.6715, 0.8669], ["O", 0.8754, 0.3755, 0.4535]]}, "structure_after_r2scan": {"lattice_angstrom": [[10.88, 0.0, 0.0], [0.0, 10.88, 0.0], [0.0, 0.0, 31.114]], "sites_fractional": [["Si", 0.97, 0.9777, 0.438], ["Si", 0.2628, 0.2637, 0.4388], ["Si", 0.9812, 0.4805, 0.4378], ["Si", 0.278, 0.779, 0.439], ["Si", 0.4949, 0.9782, 0.4346], ["Si", 0.7646, 0.2758, 0.4392], ["Si", 0.4718, 0.4844, 0.442], ["Si", 0.7612, 0.7689, 0.4334], ["Si", 0.1231, 0.3722, 0.3948], ["Si", 0.3766, 0.1243, 0.3961], ["Si", 0.1244, 0.8772, 0.3966], ["Si", 0.3727, 0.6265, 0.396], ["Si", 0.6201, 0.3819, 0.3971], ["Si", 0.8682, 0.1263, 0.3959], ["Si", 0.6266, 0.8743, 0.3887], ["Si", 0.8772, 0.6252, 0.3945], ["Si", 0.9986, 0.2473, 0.3506], ["Si", 0.2492, 0.0022, 0.351], ["Si", 0.0032, 0.7498, 0.3506], ["Si", 0.2481, 0.5006, 0.3509], ["Si", 0.5006, 0.2507, 0.3513], ["Si", 0.75, 0.0039, 0.3485], ["Si", 0.4986, 0.7454, 0.3491], ["Si", 0.7485, 0.5016, 0.3508], ["Si", 0.125, 0.125, 0.306], ["Si", 0.375, 0.375, 0.306], ["Si", 0.125, 0.625, 0.306], ["Si", 0.375, 0.875, 0.306], ["Si", 0.625, 0.125, 0.306], ["Si", 0.875, 0.375, 0.306], ["Si", 0.625, 0.625, 0.306], ["Si", 0.875, 0.875, 0.306], ["Si", 0.0, 0.0, 0.2623], ["Si", 0.25, 0.25, 0.2623], ["Si", 0.0, 0.5, 0.2623], ["Si", 0.25, 0.75, 0.2623], ["Si", 0.5, 0.0, 0.2623], ["Si", 0.75, 0.25, 0.2623], ["Si", 0.5, 0.5, 0.2623], ["Si", 0.75, 0.75, 0.2623], ["Si", 0.125, 0.375, 0.2185], ["Si", 0.375, 0.125, 0.2185], ["Si", 0.125, 0.875, 0.2185], ["Si", 0.375, 0.625, 0.2185], ["Si", 0.625, 0.375, 0.2185], ["Si", 0.875, 0.125, 0.2185], ["Si", 0.625, 0.875, 0.2185], ["Si", 0.875, 0.625, 0.2185], ["Si", 0.0, 0.25, 0.1748], ["Si", 0.25, 0.0, 0.1748], ["Si", 0.0, 0.75, 0.1748], ["Si", 0.25, 0.5, 0.1748], ["Si", 0.5, 0.25, 0.1748], ["Si", 0.75, 0.0, 0.1748], ["Si", 0.5, 0.75, 0.1748], ["Si", 0.75, 0.5, 0.1748], ["Si", 0.125, 0.125, 0.1311], ["Si", 0.375, 0.375, 0.1311], ["Si", 0.125, 0.625, 0.1311], ["Si", 0.375, 0.875, 0.1311], ["Si", 0.625, 0.125, 0.1311], ["Si", 0.875, 0.375, 0.1311], ["Si", 0.625, 0.625, 0.1311], ["Si", 0.875, 0.875, 0.1311], ["Si", 0.0006, 0.0025, 0.0859], ["Si", 0.2517, 0.2467, 0.0864], ["Si", 0.9986, 0.5027, 0.0873], ["Si", 0.2524, 0.7495, 0.0886], ["Si", 0.4993, 0.9979, 0.0882], ["Si", 0.7494, 0.2507, 0.0842], ["Si", 0.5057, 0.4934, 0.0856], ["Si", 0.7521, 0.7476, 0.0868], ["Si", 0.1235, 0.3743, 0.0449], ["Si", 0.3757, 0.1178, 0.0423], ["Si", 0.1311, 0.8754, 0.0442], ["Si", 0.3802, 0.6248, 0.0456], ["Si", 0.6209, 0.3704, 0.0356], ["Si", 0.8806, 0.1273, 0.0396], ["Si", 0.6282, 0.8761, 0.045], ["Si", 0.8737, 0.6246, 0.0406], ["Si", 0.986, 0.2792, 0.9969], ["Si", 0.2765, 0.9696, 0.9984], ["Si", 0.0236, 0.7375, 0.0017], ["Si", 0.2358, 0.5172, 0.0053], ["Si", 0.5145, 0.2085, 0.994], ["Si", 0.7335, 0.0141, 0.0003], ["Si", 0.4885, 0.7657, 0.0029], ["Si", 0.7718, 0.4814, 0.9943], ["O", 0.23, 0.9985, 0.8641], ["Al", 0.1032, 0.5614, 0.6519], ["O", 0.5207, 0.4791, 0.7401], ["Sc", 0.8565, 0.3895, 0.5271], ["O", 0.2238, 0.752, 0.5695], ["O", 0.7505, 0.8092, 0.5527], ["Al", 0.5088, 0.3614, 0.7793], ["Sc", 0.6074, 0.9072, 0.5789], ["O", 0.7994, 0.0699, 0.7373], ["O", 0.7308, 0.5424, 0.9489], ["O", 0.8614, 0.2568, 0.7883], ["O", 0.2592, 0.6022, 0.6508], ["O", 0.6607, 0.9675, 0.639], ["O", 0.4961, 0.5247, 0.4916], ["O", 0.4746, 0.9574, 0.8915], ["O", 0.0864, 0.5175, 0.8967], ["Sc", 0.3609, 0.3558, 0.5236], ["O", 0.254, 0.4309, 0.732], ["Al", 0.7123, 0.7434, 0.7667], ["Sc", 0.4794, 0.0556, 0.6611], ["O", 0.9841, 0.7436, 0.5477], ["Al", 0.4804, 0.8034, 0.7094], ["Sc", 0.1102, 0.5924, 0.5364], ["O", 0.5811, 0.0236, 0.4735], ["Sc", 0.5043, 0.6435, 0.8032], ["O", 0.8531, 0.8044, 0.7514], ["O", 0.7139, 0.7909, 0.8849], ["O", 0.8779, 0.3782, 0.984], ["O", 0.2705, 0.2207, 0.5761], ["O", 0.5439, 0.0664, 0.8098], ["O", 0.8856, 0.2127, 0.65], ["O", 0.6455, 0.3371, 0.8076], ["O", 0.7584, 0.3499, 0.7205], ["O", 0.2354, 0.0054, 0.949], ["O", 0.143, 0.3998, 0.8206], ["Al", 0.3707, 0.0998, 0.5602], ["O", 0.9913, 0.25, 0.5497], ["Al", 0.3145, 0.8319, 0.5293], ["Sc", 0.3803, 0.5316, 0.6994], ["Sc", 0.8665, 0.8579, 0.9125], ["O", 0.0034, 0.7679, 0.87], ["Sc", 0.7005, 0.1602, 0.7902], ["O", 0.955, 0.4971, 0.5718], ["Sc", 0.1058, 0.5069, 0.756], ["O", 0.4577, 0.4068, 0.5754], ["Sc", 0.7328, 0.9292, 0.6973], ["O", 0.472, 0.1893, 0.5277], ["O", 0.4022, 0.4139, 0.8153], ["Sc", 0.8989, 0.2265, 0.7169], ["Sc", 0.7707, 0.4351, 0.7774], ["O", 0.6338, 0.1194, 0.9866], ["O", 0.595, 0.2019, 0.6501], ["O", 0.3887, 0.8791, 0.4514], ["O", 0.5165, 0.2301, 0.7455], ["O", 0.9924, 0.2393, 0.8564], ["Sc", 0.6274, 0.448, 0.5903], ["O", 0.6851, 0.5999, 0.791], ["O", 0.6452, 0.4837, 0.6536], ["Al", 0.9341, 0.0856, 0.8485], ["Al", 0.638, 0.6466, 0.6527], ["O", 0.8658, 0.8695, 0.4551], ["Al", 0.9966, 0.3299, 0.807], ["O", 0.3836, 0.7182, 0.7489], ["O", 0.6911, 0.0622, 0.5557], ["O", 0.7943, 0.697, 0.6489], ["Al", 0.1957, 0.039, 0.8114], ["O", 0.9708, 0.001, 0.8946], ["O", 0.1597, 0.666, 0.792], ["Sc", 0.7385, 0.154, 0.6151], ["Sc", 0.4109, 0.7968, 0.9099], ["O", 0.642, 0.7538, 0.7142], ["Sc", 0.0461, 0.6165, 0.8423], ["Al", 0.2805, 0.3189, 0.8265], ["Sc", 0.3223, 0.765, 0.6289], ["O", 0.0336, 0.0307, 0.8052], ["O", 0.0194, 0.969, 0.5682], ["O", 0.4051, 0.385, 0.6641], ["Al", 0.0828, 0.826, 0.5903], ["O", 0.028, 0.691, 0.626], ["O", 0.0745, 0.1029, 0.7163], ["Sc", 0.8386, 0.6559, 0.5835], ["O", 0.7771, 0.0473, 0.8375], ["Al", 0.1796, 0.6009, 0.9309], ["Sc", 0.587, 0.3455, 0.6914], ["Sc", 0.1222, 0.8959, 0.9023], ["Sc", 0.9679, 0.3273, 0.6065], ["Sc", 0.3511, 0.1026, 0.9066], ["O", 0.5948, 0.8115, 0.799], ["O", 0.7191, 0.2438, 0.4885], ["O", 0.0004, 0.7986, 0.9549], ["O", 0.043, 0.3267, 0.7475], ["Sc", 0.2057, 0.2458, 0.727], ["O", 0.5396, 0.9669, 0.7186], ["O", 0.7674, 0.3175, 0.5821], ["O", 0.4411, 0.2084, 0.9489], ["O", 0.0276, 0.5258, 0.4844], ["O", 0.2387, 0.7402, 0.488], ["O", 0.0073, 0.0256, 0.4858], ["Sc", 0.1057, 0.3258, 0.8985], ["O", 0.2346, 0.4689, 0.5517], ["O", 0.2766, 0.4904, 0.9556], ["Al", 0.6165, 0.135, 0.5117], ["O", 0.3237, 0.1174, 0.6983], ["O", 0.2675, 0.2533, 0.8781], ["Sc", 0.2974, 0.387, 0.6113], ["O", 0.9115, 0.9197, 0.6818], ["O", 0.1727, 0.888, 0.6328], ["O", 0.2165, 0.2267, 0.4867], ["O", 0.2652, 0.1829, 0.7901], ["O", 0.2377, 0.7383, 0.9107], ["O", 0.7772, 0.9391, 0.9592], ["O", 0.362, 0.8812, 0.6787], ["O", 0.4709, 0.8013, 0.5448], ["O", 0.4805, 0.6886, 0.6647], ["Sc", 0.4317, 0.0673, 0.7603], ["O", 0.3819, 0.8634, 0.9845], ["Sc", 0.8983, 0.8976, 0.5273], ["Sc", 0.9666, 0.9606, 0.7461], ["O", 0.1137, 0.4042, 0.6373], ["O", 0.1264, 0.625, 0.9872], ["Sc", 0.9436, 0.7423, 0.685], ["O", 0.0339, 0.5809, 0.7027], ["O", 0.2815, 0.938, 0.778], ["O", 0.9402, 0.494, 0.8029], ["O", 0.4469, 0.0113, 0.5994], ["O", 0.1159, 0.8395, 0.726], ["O", 0.275, 0.9914, 0.5336], ["Sc", 0.6006, 0.6616, 0.5245], ["Al", 0.2328, 0.7859, 0.7626], ["O", 0.6239, 0.6446, 0.594], ["O", 0.7353, 0.5269, 0.5385], ["O", 0.3681, 0.3719, 0.4527], ["Sc", 0.1938, 0.9739, 0.687], ["O", 0.0607, 0.2508, 0.9532], ["O", 0.5295, 0.7163, 0.9544], ["Sc", 0.6377, 0.6441, 0.9079], ["Sc", 0.1115, 0.1172, 0.5325], ["Sc", 0.6183, 0.936, 0.8478], ["O", 0.6798, 0.7119, 0.4709], ["O", 0.4876, 0.6721, 0.8673], ["O", 0.873, 0.378, 0.4544]]}, "definitions": "The barrier for holes is the channel's valence edge less the insulator's, and that for electrons is the insulator's conduction edge less the channel's. By our own rule, the glass's valence edge passes over one filled level for every 20 anions, which in oxides usually puts it 0.2 to 0.7 eV under the highest, and with nitrogen can put it further. Its conduction edge passes over up to as many empty levels that are spread over fewer than ten atoms.", "run_times": ["r²SCAN and HSE06 on the channel's crystal in our DFT code (8 atoms): 26 s on 16 vCPUs (Intel Xeon).", "melt, quench and vibrations of the glass with PET-MAD, 6 runs (110 atoms): 3,512 to 3,776 s each on 4 vCPUs (AMD EPYC).", "r²SCAN relaxation of the glass in our DFT code, 6 runs (110 atoms): 151 to 468 s each on 16 vCPUs (AMD EPYC).", "levels of the glass in our DFT code, once with HSE06 and twice with dielectric-dependent PBE0, 6 runs (110 atoms): 297 to 659 s each on 16 vCPUs (AMD EPYC, Intel Xeon).", "melt and quench of the insulator on the channel with PET-MAD, 10 runs (229 atoms): 664 to 1,598 s each on 16 vCPUs (AMD EPYC, Intel Xeon).", "r²SCAN relaxation of the stack in our DFT code, 10 runs (229 atoms): 107 to 351 s each on 16 vCPUs (AMD EPYC, Intel Xeon)."]}